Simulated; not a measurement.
{"material": "CaGe", "space_group": "Cmcm (63)", "method": "Plane-wave PAW DFT in our DFT code, on a perfect, fully ordered crystal, which may really be disordered, or stable only at another pressure or temperature. The main method, r²SCAN, relaxed it at 0 K within its space group, and searched its primitive cell for a lower electronic or magnetic state. Its Fermi surface is in r²SCAN, PBEsol, LAK (the meta-GGA of Lebeda, Aschebrock and Kümmel), HSE06 and r²SCAN with spin–orbit coupling, all from that structure and any moments, with no further search. Spin–orbit coupling is left out unless it's named. The interpolated bands were cut into sheets at a row of energies, for a thermal mean at 295 K, and Chambers's formula was summed over the electrons' semiclassical orbits on them, without magnetic breakdown. Except in any section on phonons, the scattering isn't calculated. Every state is assumed to have either the same mean free path λ or the same relaxation time, whose size then cancels from the weak-field Hall coefficient.", "definitions": "The Hall tensor R is that of E = (R B) × J, and is negative for electrons. Its mean is a third of its trace. The Hall density is 1/|eR|, from that mean, and counts the carriers only for a single round pocket. ρλ is the resistivity times an equal path, and its mean is that of the mean conductivity. The Hall mobility is the size of the mean R over the mean resistivity, so in an anisotropic metal it mixes directions. It's left out where the anisotropy is extreme, or puts it above the mobility for every choice of axes. The ballistic conductance is per area of the named plane. x lies along a, y in the plane of a and b, and z at right angles to both.", "tests": "Our tests, as shares of a Hall tensor's largest component (or of 0.5e-10 m³/C, if that is more), for assumed scattering: in the main method, finer meshes and sheets moved about 4,000 metals' tensors at 0 K by a median 0.3%, about one in 100 by over 10%, and the worst by 56%. Our own sum over the triangles stands in for the orbits where the usual sheets failed, where ρλ differs over tenfold between directions, or where the tensors at 0 and 295 K lie very far apart. In PBEsol, VASP with BoltzTraP2 repeated 131 cells of up to 8 atoms within a median 2.5% for equal paths and 5% for equal times, though a tenth were over about 20% off, and the worst 73%. The finer settings moved the mean transverse magnetoresistance at 100 T nm by a median 0.3% of itself and up to 20%, where it's over 0.001%. HSE06's k-mesh is twice as coarse as the others', and neither it nor the phonons' meshes were tested.", "lab_check": "Our Hall coefficients missed their lab check, which was fixed beforehand for equal paths. In 15 nonmagnetic compounds at room temperature, two of them silicides and none an aluminide, the main method's differed from the measured ones by a median 59%, with one sign wrong, and 5 of 14 elements' signs were wrong too. For equal times the compounds' differed by 57%, with no sign wrong. With the phonons' own scattering they differed by 39%, with no sign wrong, in the 14 that gave a value. Most of the measurements are of films or were read off figures, and three doubtful ones were left out. Other studies of three of our worst misses, which we looked for only afterwards, differ from those used by up to tenfold and lie nearer to ours, so these figures may overstate our errors up to twofold.", "series": ["The Ca–Ge system: Hall coefficients", "Crystals in Cmcm with 2 Ge and 2 X in the primitive cell: Hall coefficients", "Crystals in Cmcm with 2 Ca and 2 X in the primitive cell: Hall coefficients"], "doubts": ["Some of these results are doubtful; see the notes after them."], "with_the_phonons'_scattering": {"method": "The linearised Boltzmann equation was solved at 295 K, at each functional's own 0 K lattice and without spin–orbit coupling, with harmonic phonons and their couplings from density-functional perturbation theory. It leaves out thermal expansion, anharmonicity, defects and all other scattering. The mean free path is ρλ over the resistivity, averaged over three axes.", "by_method": {"r²SCAN": {"Hall_coefficient_1e-10_m3_C": {"field along a": -8.65, "field along b": 11.6, "field along c": 1.26, "mean": 1.41}, "resistivity_uohm_cm": {"along a": 33.3, "along b": 70.7, "along c": 24.2, "mean": 35.1}, "mean_free_path_nm": 8.5, "Hall_mobility_cm2_V_s": 4.0, "cell_lengths_A": [4.558, 10.786, 4.006]}, "PBEsol": {"Hall_coefficient_1e-10_m3_C": {"field along a": -7.92, "field along b": 6.27, "field along c": 0.325, "mean": -0.442}, "resistivity_uohm_cm": {"along a": 32.6, "along b": 59.8, "along c": 21.7, "mean": 32.1}, "mean_free_path_nm": 7.47, "cell_lengths_A": [4.496, 10.755, 3.969]}, "RPBE": {"Hall_coefficient_1e-10_m3_C": {"field along a": -9.71, "field along b": 9.93, "field along c": 3.04, "mean": 1.09}, "resistivity_uohm_cm": {"along a": 34.9, "along b": 68.0, "along c": 24.1, "mean": 35.4}, "mean_free_path_nm": 7.48, "Hall_mobility_cm2_V_s": 3.1, "cell_lengths_A": [4.626, 11.041, 4.077]}}, "the_resistivity's_lab_check": "This method missed its lab check. At room temperature the main method differed from the measured phonon-limited resistivities of 10 compounds by a factor of 1.6 on average (7 too low). Studies of one compound can differ by 70%. It differed from 16 less certain values, most of which include defects' resistance, by a factor of 1.9 on average (15 too low).", "notes_on_the_results": {"doubts": ["With the phonons' scattering, the methods disagree on the mean Hall coefficient's sign."]}}, "Hall_coefficient_at_295_K_for_assumed_scattering_1e-10_m3_C": {"r²SCAN": {"equal_mean_free_paths": {"field along a": -12.1, "field along b": 5.48, "field along c": -3.12, "mean": -3.25}, "equal_relaxation_times": {"field along a": -5.4, "field along b": 10.9, "field along c": 2.83, "mean": 2.78}}, "PBEsol": {"equal_mean_free_paths": {"field along a": -11.5, "field along b": 4.19, "field along c": -1.42, "mean": -2.92}, "equal_relaxation_times": {"field along a": -4.72, "field along b": 8.57, "field along c": 3.43, "mean": 2.43}}, "LAK": {"equal_mean_free_paths": {"field along a": -13.2, "field along b": 8.18, "field along c": -4.12, "mean": -3.05}, "equal_relaxation_times": {"field along a": -4.59, "field along b": 15.8, "field along c": 3.69, "mean": 4.97}}, "HSE06": {"equal_mean_free_paths": {"field along a": -12.7, "field along b": 5.55, "field along c": -3.24, "mean": -3.47}, "equal_relaxation_times": {"field along a": -6.14, "field along b": 11.1, "field along c": 3.0, "mean": 2.65}}, "r²SCAN with spin–orbit coupling": {"equal_mean_free_paths": {"field along a": -11.9, "field along b": 5.54, "field along c": -3.19, "mean": -3.2}, "equal_relaxation_times": {"field along a": -5.18, "field along b": 11.0, "field along c": 2.81, "mean": 2.89}}}, "its_mean_for_equal_paths": {"sign": "All 5 methods with a value have it negative, though they share that assumption.", "range_across_methods_1e-10_m3_C": 0.55, "as_percent_of_their_mean_size": 17.0, "equal_times_give_the_opposite_sign_in": ["r²SCAN", "PBEsol", "LAK", "HSE06", "r²SCAN with spin–orbit coupling"]}, "by_band_in_r²SCAN_for_equal_paths": {"about": "The bands near the Fermi level, upwards in energy, but for those with next to no part. Two that a screw axis sticks together on a face of the zone count as one.", "bands": [{"percent_of_the_conductivity": 51.9, "part_of_the_mean_Hall_coefficient_1e-10_m3_C": 5.36}, {"percent_of_the_conductivity": 48.1, "part_of_the_mean_Hall_coefficient_1e-10_m3_C": -8.61}]}, "magnetoresistance": {"about": "The rise of the resistivity in a field, in % and to no finer than 0.001, for equal paths. It depends only on the field times the path. A mean is over fields and currents along x, y and z. These values have no lab check.", "transverse_mean": {"r²SCAN": {"100 T nm": 0.6, "1000 T nm": 31.0}, "PBEsol": {"100 T nm": 0.77, "1000 T nm": 30.0}, "LAK": {"100 T nm": 0.68, "1000 T nm": 36.0}, "HSE06": {"100 T nm": 0.63, "1000 T nm": 32.0}, "r²SCAN with spin–orbit coupling": {"100 T nm": 0.98, "1000 T nm": 34.0}}, "longitudinal_mean": {"r²SCAN": {"100 T nm": 0.2, "1000 T nm": 5.9}, "PBEsol": {"100 T nm": 0.3, "1000 T nm": 7.8}, "LAK": {"100 T nm": 0.21, "1000 T nm": 6.2}, "HSE06": {"100 T nm": 0.21, "1000 T nm": 6.2}, "r²SCAN with spin–orbit coupling": {"100 T nm": 0.21, "1000 T nm": 5.8}}, "in_r²SCAN_at_100_T_nm": {"field along x": {"current along x": 0.24, "current along y": 0.8, "current along z": 0.33}, "field along y": {"current along x": 0.98, "current along y": 0.29, "current along z": 0.8}, "field along z": {"current along x": 0.25, "current along y": 0.43, "current along z": 0.072}}}, "Fermi_surface": {"r²SCAN": {"rho_lambda_1e-16_ohm_m2": {"along a": 31.9, "along b": 54.4, "along c": 20.0, "mean": 30.1}, "mean_speed_1e5_m_s": 5.39, "ballistic_conductance_1e15_S_m2": {"(001)": 0.32, "(100)": 0.228, "(010)": 0.161, "(110)": 0.229, "(101)": 0.291, "(011)": 0.305, "(111)": 0.284}}, "PBEsol": {"rho_lambda_1e-16_ohm_m2": {"along a": 28.3, "along b": 44.6, "along c": 16.8, "mean": 25.6}, "mean_speed_1e5_m_s": 5.1, "ballistic_conductance_1e15_S_m2": {"(001)": 0.38, "(100)": 0.261, "(010)": 0.192, "(110)": 0.265, "(101)": 0.341, "(011)": 0.362, "(111)": 0.333}}, "LAK": {"rho_lambda_1e-16_ohm_m2": {"along a": 34.9, "along b": 59.8, "along c": 22.4, "mean": 33.4}, "mean_speed_1e5_m_s": 5.28, "ballistic_conductance_1e15_S_m2": {"(001)": 0.286, "(100)": 0.208, "(010)": 0.148, "(110)": 0.208, "(101)": 0.262, "(011)": 0.273, "(111)": 0.256}}, "HSE06": {"rho_lambda_1e-16_ohm_m2": {"along a": 32.3, "along b": 54.5, "along c": 21.4, "mean": 31.2}, "mean_speed_1e5_m_s": 6.15, "ballistic_conductance_1e15_S_m2": {"(001)": 0.302, "(100)": 0.225, "(010)": 0.16, "(110)": 0.225, "(101)": 0.278, "(011)": 0.289, "(111)": 0.271}}, "r²SCAN with spin–orbit coupling": {"rho_lambda_1e-16_ohm_m2": {"along a": 31.9, "along b": 54.2, "along c": 20.1, "mean": 30.1}, "mean_speed_1e5_m_s": 5.37, "ballistic_conductance_1e15_S_m2": {"(001)": 0.318, "(100)": 0.228, "(010)": 0.161, "(110)": 0.229, "(101)": 0.29, "(011)": 0.304, "(111)": 0.283}}}, "at_0_K": {"Hall_coefficient_1e-10_m3_C": {"r²SCAN": {"equal_mean_free_paths": {"field along a": -11.7, "field along b": 5.7, "field along c": -3.04, "mean": -3.01}, "equal_relaxation_times": {"field along a": -5.37, "field along b": 10.8, "field along c": 2.96, "mean": 2.81}}}, "largest_change_of_a_component_with_finer_meshes_and_sheets_in_r²SCAN": {"equal_mean_free_paths": {"1e-10_m3_C": 0.011, "percent_of_the_largest_component": 0.1}, "equal_relaxation_times": {"1e-10_m3_C": 0.014, "percent_of_the_largest_component": 0.1}}}, "copper_calculated_likewise": {"Hall_coefficient_at_295_K_1e-10_m3_C": {"with_the_phonons'_scattering": {"r²SCAN": -0.399, "PBEsol": -0.389, "RPBE": -0.477}, "equal_mean_free_paths": {"r²SCAN": -0.357, "PBEsol": -0.358, "LAK": -0.35, "HSE06": -0.375}, "equal_relaxation_times": {"r²SCAN": -0.452, "PBEsol": -0.453, "LAK": -0.444, "HSE06": -0.472}}, "transverse_magnetoresistance_at_100_T_nm_percent": {"r²SCAN": 0.027, "PBEsol": 0.027, "LAK": 0.027, "HSE06": 0.028}}, "structure_in_r²SCAN": {"conventional_cell": {"lengths_A": [4.558, 10.7856, 4.006], "angles_deg": [90.0, 90.0, 90.0]}, "primitive_vectors_A": [[2.279, -5.3928, 0.0], [2.279, 5.3928, 0.0], [0.0, 0.0, 4.006]], "fractional_sites": [["Ca", 0.8637, 0.1363, 0.25], ["Ca", 0.1363, 0.8637, 0.75], ["Ge", 0.5757, 0.4243, 0.25], ["Ge", 0.4243, 0.5757, 0.75]]}, "notes_on_the_results": {"doubts": ["The mean Hall coefficient's sign depends on the scattering: r²SCAN's for equal paths is the opposite of that for equal times and the phonons' own scattering in r²SCAN and RPBE, and so may be wrong.", "In r²SCAN its bands' parts of the mean Hall coefficient for equal paths nearly cancel, so unequal scattering could change even its sign.", "In r²SCAN its ρλ differs 2.7-fold between directions, so a polycrystal's Hall coefficient can lie far from this mean."]}, "run_times": ["r²SCAN relaxation of the crystal, with a search for lower electronic states, in our DFT code (4 atoms): 76 s on 32 vCPUs (AMD EPYC).", "r²SCAN Fermi sheets at 295 K, with their orbits in a magnetic field, in our DFT code (4 atoms): 34 s on 16 vCPUs (AMD EPYC).", "r²SCAN Fermi sheets at 0 K, with their orbits in a magnetic field, in our DFT code, 2 runs (4 atoms): 12 to 33 s each on 16 vCPUs (AMD EPYC, Intel Xeon).", "PBEsol Fermi sheets at 295 K, with their orbits in a magnetic field, in our DFT code (4 atoms): 44 s on 16 vCPUs (Intel Xeon).", "LAK Fermi sheets at 295 K, with their orbits in a magnetic field, in our DFT code (4 atoms): 49 s on 16 vCPUs (Intel Xeon).", "HSE06 Fermi sheets at 295 K, with their orbits in a magnetic field, in our DFT code (4 atoms): 41 s on 16 vCPUs (AMD EPYC).", "r²SCAN with spin–orbit coupling Fermi sheets at 295 K, with their orbits in a magnetic field, in our DFT code (4 atoms): 345 s on 16 vCPUs (Intel Xeon).", "r²SCAN phonons and their Hall coefficient, in our DFT code (4 atoms): 1,146 s on 32 vCPUs (AMD EPYC).", "PBEsol relaxation of the crystal, with a search for lower electronic states, in our DFT code (4 atoms): 42 s on 32 vCPUs (AMD EPYC).", "PBEsol phonons and their Hall coefficient, in our DFT code (4 atoms): 2,320 s on 32 vCPUs (Intel Xeon).", "RPBE relaxation of the crystal, with a search for lower electronic states, in our DFT code (4 atoms): 120 s on 32 vCPUs (AMD EPYC).", "RPBE phonons and their Hall coefficient, in our DFT code (4 atoms): 661 s on 32 vCPUs (AMD EPYC 9755)."]}